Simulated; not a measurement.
{"formula": "Sc4MgNi", "space_group": "F-43m", "property": "magnetic ground state among collinear orders", "method": {"name": "r²SCAN", "program": "dft", "known_error": "On metals with no moment on V to Ni or in an f shell in our tests, it told rightly whether a magnet has a net moment or is an antiferromagnet in 4 of 7, gave moments to 7 of 18 that have no magnetic order, and made weak magnets' moments several times too large. Its competing phases and elements may have used any of our builds. Put on one zero, their energies agreed within 0.13 meV per atom in nine of ten, but about one magnetic run in fifty ended in another state."}, "notes": ["The moments are spins alone, and a site's is that within a sphere whose radius is about 0.4 of its atom's shortest bond.", "A label such as Sc1 counts that element's sites, in the structure's order.", "The polarisation is averaged over about 0.1 eV."], "caution": "Some of these results are doubtful; see the notes after them.", "structure": {"cell": {"a": 12.752}, "sites": [["Sc", "16e", 0.0956, 0.0956, 0.0956], ["Sc", "24f", 0.3139, 0, 0], ["Sc", "24g", 0.5641, 0.25, 0.25], ["Mg", "16e", 0.3311, 0.3311, 0.3311], ["Ni", "16e", 0.8918, 0.8918, 0.8918]], "relaxed_in": "r²SCAN", "starting_structure": "a calculated one from the Alexandria database"}, "values": {"magnetic_order": "ferromagnetic", "kind_of_order_is_decided_in_this_method": false, "net_moment_μB_per_formula_unit": 1.49, "magnetisation_T": 0.13, "site_moments_μB": {"Sc1": 0.14, "Sc2": 0.21, "Sc3": 0.13, "Mg": 0.05}, "spin_polarisation_at_fermi_level_percent": 6, "list_of_orders": [{"order": "parallel spins", "energy_meV_per_magnetic_atom": 0}, {"order": "spins opposed in half of the Sc2–Sc2 pairs at 3.36 Å", "energy_meV_per_magnetic_atom": 3.2}, {"order": "no moments", "energy_meV_per_magnetic_atom": 7.2}]}, "ground_state": {"method": "r²SCAN", "program": "dft", "energy_above_hull_meV_per_atom": 18}, "notes_on_the_results": {"notes": ["By their coarse meshes of k-points, the list's energies can be several meV off.", "The magnetic order is undecided, since the lowest states are too close to rank with confidence. One of them has opposed spins and no net moment, and the values are for another. DFT often gives a metal weak moments that the real one lacks, so this one's may not be real.", "This is the lowest state found from nine collinear starts. The list's distances and energies, per Sc, are from rougher runs with fewer k-points, on the structure relaxed from parallel spins. With the full k-points, and relaxed only where that promised a gain, the best other state lies 3.2 meV per Sc higher."]}}